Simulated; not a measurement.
{"material": "amorphous Hf₀.₇Al₀.₃O₁.₈₅ on GaAs", "family": "amorphous insulators on silicon, germanium and other cubic channels", "design": {"channel": "GaAs", "host": "Hf", "guest": "Al", "share": 0.3, "nitrogen": 0}, "what": "one periodic stack of amorphous Hf₀.₇Al₀.₃O₁.₈₅ and GaAs(001), with two interfaces", "formula": "Al14Ga48Hf33As40O99", "method": "A stack is periodic, with two abrupt interfaces on GaAs(001), and has no native oxide, interlayer, hydrogen or fixed charge. Both of the channel's faces end in Ga. The insulator has just enough extra anions to take the electrons of the faces' cut bonds. The insulator was melted and quenched between the faces by the learned potential PET-MAD, with every mass set to 25 u, under restraints that keep the channel whole, its back bonds free of anions, the anions apart and the film unpolarised. Then r²SCAN relaxed it for up to about eight steps at one k-point, with the channel's inner planes held, and lined up the two sides by the potentials at their atoms. The insulator's edges are medians over 6 cells of the glass alone, which PET-MAD quenched and r²SCAN relaxed. They are from PBE0 with 1/ε∞ of exact exchange, in one snapshot of PET-MAD's zero-point and 300 K vibrations. The channel's edges are HSE06's at r²SCAN's lattice, with the valence edge raised as spin–orbit coupling raises r²SCAN's. The code is our DFT code, but for the channel's lattice and spin–orbit shift and the glass's ε∞, which are VASP's.", "check_against_measurements": {"summary": "This method failed its check, against internal photoemission from one group on 12 channels and photoemission from seven groups on silicon. Between channels, a change in the insulator's conduction edge over the channel's valence edge was 0.68 eV off (root mean square), where 0.5 was allowed and predicting no change gives 0.70. A change of insulator was 0.69 eV off for electrons, against 0.64, and 0.87 for holes, against 0.92. Without silica, both were about twice as far off as predicting no change. Against internal photoemission, the conduction edges of insulators other than silica lay 0.5 eV too low on silicon, on average, and 0.5 eV too high on germanium. Barriers for holes were 0.7 eV too high on average, and Al₂O₃'s and HfO₂'s on silicon 0.9 to 2.3 eV too high. Nine of the alloy channels weren't compared, SiGe among them. The channel's gap, which the barrier for electrons subtracts, is unchecked, as are the density, the permittivity and the bonds.", "properties": {}}, "caveats": ["The potential feels no long-range field, and it sets where the ions near the interface end up, and so the interface's dipole. Melting eight pairs again in r²SCAN moved their mean barriers by up to 0.7 eV, and the standard errors leave that out.", "A stack has a gap if r²SCAN gives it over 0.3 eV at its one k-point. The others are averaged in, and the mean is unsound if they are the majority.", "By our own rule, a cell is partly crystallised if its cations' strongest Bragg peak is over half a perfect crystal's. Glassy ones have 0.15 to 0.4 of it, and some lie between.", "The hybrid's gaps of these glasses can miss those of real films by about 2 eV either way. Silica's is 9.9 eV against a measured 8.9 (Afanas'ev and Stesmans, 2000)."], "this_stack": {"electron_barrier_ev": 2.668, "hole_barrier_ev": 2.478, "r2scan_gap_at_one_k_point_ev": 1.708}, "mean_of_all_stacks": {"electron_barrier_ev": 2.149, "hole_barrier_ev": 2.997, "percent_with_a_gap": 100.0}, "partly_crystallised": false, "strongest_bragg_peak_of_the_cations": 0.315, "mean_atom_of_the_channel_faces": {"bonds_to_insulator_anions": 1.938, "bonds_to_insulator_cations": 0.0, "bonds_along_the_face": 0.0, "share_with_under_four_bonds": 0.062}, "largest_force_left_ev_angstrom": 0.068, "quench_ps": 13.8, "structure_from_learned_potential": {"lattice_angstrom": [[11.336, 0.0, 0.0], [0.0, 11.336, 0.0], [0.0, 0.0, 31.33]], "sites_fractional": [["Ga", 0.9545, 0.968, 0.4652], ["Ga", 0.2678, 0.2884, 0.4493], ["Ga", 0.9986, 0.4926, 0.4464], ["Ga", 0.2914, 0.7993, 0.4526], ["Ga", 0.5131, 0.9997, 0.446], ["Ga", 0.7768, 0.2852, 0.4512], ["Ga", 0.5398, 0.5426, 0.4518], ["Ga", 0.7526, 0.7444, 0.4457], ["As", 0.1224, 0.3698, 0.4023], ["As", 0.3785, 0.1353, 0.4102], ["As", 0.121, 0.8857, 0.4132], ["As", 0.3783, 0.6342, 0.4107], ["As", 0.6296, 0.3861, 0.4075], ["As", 0.8752, 0.1227, 0.4135], ["As", 0.6258, 0.8697, 0.4011], ["As", 0.8838, 0.6277, 0.4035], ["Ga", 0.9972, 0.2403, 0.3618], ["Ga", 0.2462, 0.0059, 0.3644], ["Ga", 0.0094, 0.7576, 0.3623], ["Ga", 0.2524, 0.5041, 0.3625], ["Ga", 0.5041, 0.2558, 0.3624], ["Ga", 0.7522, 0.0033, 0.3624], ["Ga", 0.4969, 0.747, 0.3599], ["Ga", 0.7533, 0.5044, 0.3605], ["As", 0.125, 0.125, 0.3166], ["As", 0.375, 0.375, 0.3166], ["As", 0.125, 0.625, 0.3166], ["As", 0.375, 0.875, 0.3166], ["As", 0.625, 0.125, 0.3166], ["As", 0.875, 0.375, 0.3166], ["As", 0.625, 0.625, 0.3166], ["As", 0.875, 0.875, 0.3166], ["Ga", 0.0, 0.0, 0.2714], ["Ga", 0.25, 0.25, 0.2714], ["Ga", 0.0, 0.5, 0.2714], ["Ga", 0.25, 0.75, 0.2714], ["Ga", 0.5, 0.0, 0.2714], ["Ga", 0.75, 0.25, 0.2714], ["Ga", 0.5, 0.5, 0.2714], ["Ga", 0.75, 0.75, 0.2714], ["As", 0.125, 0.375, 0.2261], ["As", 0.375, 0.125, 0.2261], ["As", 0.125, 0.875, 0.2261], ["As", 0.375, 0.625, 0.2261], ["As", 0.625, 0.375, 0.2261], ["As", 0.875, 0.125, 0.2261], ["As", 0.625, 0.875, 0.2261], ["As", 0.875, 0.625, 0.2261], ["Ga", 0.0, 0.25, 0.1809], ["Ga", 0.25, 0.0, 0.1809], ["Ga", 0.0, 0.75, 0.1809], ["Ga", 0.25, 0.5, 0.1809], ["Ga", 0.5, 0.25, 0.1809], ["Ga", 0.75, 0.0, 0.1809], ["Ga", 0.5, 0.75, 0.1809], ["Ga", 0.75, 0.5, 0.1809], ["As", 0.125, 0.125, 0.1357], ["As", 0.375, 0.375, 0.1357], ["As", 0.125, 0.625, 0.1357], ["As", 0.375, 0.875, 0.1357], ["As", 0.625, 0.125, 0.1357], ["As", 0.875, 0.375, 0.1357], ["As", 0.625, 0.625, 0.1357], ["As", 0.875, 0.875, 0.1357], ["Ga", 0.0058, 0.9958, 0.0885], ["Ga", 0.2527, 0.2465, 0.0891], ["Ga", 0.9967, 0.5022, 0.0908], ["Ga", 0.2501, 0.7482, 0.0886], ["Ga", 0.4987, 0.9995, 0.0917], ["Ga", 0.7555, 0.2441, 0.0899], ["Ga", 0.4978, 0.4958, 0.0909], ["Ga", 0.7537, 0.7474, 0.0914], ["As", 0.1208, 0.375, 0.0466], ["As", 0.3786, 0.1172, 0.043], ["As", 0.1306, 0.8745, 0.0401], ["As", 0.3675, 0.609, 0.0442], ["As", 0.6169, 0.362, 0.0475], ["As", 0.8843, 0.1199, 0.0423], ["As", 0.6255, 0.8708, 0.0488], ["As", 0.8748, 0.628, 0.0433], ["Ga", 0.985, 0.2759, 0.9991], ["Ga", 0.2818, 0.9765, 0.9943], ["Ga", 0.0209, 0.7317, 0.9966], ["Ga", 0.2206, 0.5033, 0.9965], ["Ga", 0.5323, 0.2099, 0.9992], ["Ga", 0.7417, 0.9992, 0.0037], ["Ga", 0.489, 0.7514, 0.0085], ["Ga", 0.7497, 0.482, 0.0082], ["O", 0.4215, 0.277, 0.7533], ["O", 0.0863, 0.3832, 0.766], ["O", 0.888, 0.3986, 0.475], ["O", 0.4375, 0.674, 0.8798], ["O", 0.2964, 0.3615, 0.5988], ["O", 0.4507, 0.4619, 0.9008], ["O", 0.7648, 0.9781, 0.8732], ["O", 0.8557, 0.3708, 0.9862], ["O", 0.1079, 0.9788, 0.8565], ["O", 0.458, 0.6285, 0.7226], ["O", 0.9645, 0.3852, 0.8673], ["Hf", 0.6682, 0.362, 0.6334], ["Hf", 0.5965, 0.1768, 0.535], ["O", 0.196, 0.7869, 0.6019], ["O", 0.768, 0.0237, 0.5637], ["Hf", 0.1339, 0.8798, 0.5498], ["O", 0.8477, 0.0817, 0.6361], ["Hf", 0.8409, 0.5928, 0.8474], ["O", 0.3161, 0.1116, 0.8224], ["Hf", 0.3472, 0.6766, 0.603], ["O", 0.5069, 0.9621, 0.9142], ["O", 0.1157, 0.2416, 0.8414], ["O", 0.7227, 0.278, 0.5067], ["Hf", 0.9701, 0.3211, 0.8083], ["O", 0.8152, 0.5859, 0.544], ["Hf", 0.8475, 0.3906, 0.9216], ["O", 0.5338, 0.1353, 0.8659], ["Al", 0.703, 0.0688, 0.6165], ["Hf", 0.0448, 0.3258, 0.6126], ["O", 0.2972, 0.2528, 0.8926], ["O", 0.4868, 0.0019, 0.788], ["O", 0.3892, 0.1622, 0.6679], ["Hf", 0.5944, 0.588, 0.9119], ["Al", 0.4005, 0.9217, 0.5357], ["O", 0.4749, 0.235, 0.9465], ["O", 0.7563, 0.4757, 0.6685], ["O", 0.7248, 0.7009, 0.896], ["O", 0.8698, 0.4846, 0.7948], ["O", 0.6682, 0.6959, 0.6548], ["O", 0.1228, 0.8313, 0.6878], ["Hf", 0.4436, 0.4705, 0.7537], ["Al", 0.559, 0.7227, 0.6928], ["O", 0.528, 0.7043, 0.9532], ["O", 0.5455, 0.3437, 0.8253], ["O", 0.9673, 0.1362, 0.7997], ["O", 0.1107, 0.5561, 0.4772], ["O", 0.6096, 0.4114, 0.738], ["O", 0.5838, 0.9833, 0.6296], ["O", 0.3753, 0.8454, 0.9827], ["O", 0.6914, 0.4313, 0.5746], ["O", 0.6554, 0.6424, 0.4757], ["Hf", 0.3187, 0.9547, 0.7816], ["O", 0.1455, 0.3618, 0.6655], ["Hf", 0.3251, 0.3281, 0.6583], ["Hf", 0.0773, 0.655, 0.9057], ["O", 0.6521, 0.2051, 0.5952], ["O", 0.2177, 0.773, 0.5034], ["O", 0.7542, 0.6301, 0.7328], ["Al", 0.6808, 0.3253, 0.8517], ["O", 0.2606, 0.6318, 0.6595], ["O", 0.9878, 0.4685, 0.5752], ["Al", 0.0693, 0.7985, 0.635], ["O", 0.4124, 0.8964, 0.4773], ["Hf", 0.0137, 0.9278, 0.7296], ["Hf", 0.482, 0.1888, 0.8061], ["Hf", 0.7899, 0.4536, 0.7353], ["O", 0.5301, 0.0054, 0.5438], ["O", 0.9071, 0.0694, 0.7178], ["Hf", 0.7875, 0.791, 0.7614], ["Hf", 0.8424, 0.3956, 0.5391], ["Al", 0.5967, 0.9664, 0.7521], ["O", 0.9505, 0.7295, 0.8658], ["O", 0.5087, 0.3585, 0.6602], ["O", 0.2835, 0.3743, 0.495], ["O", 0.7007, 0.2212, 0.6757], ["O", 0.694, 0.4954, 0.9526], ["Hf", 0.8283, 0.6556, 0.673], ["Hf", 0.3679, 0.0786, 0.8882], ["Hf", 0.6874, 0.9207, 0.5238], ["Hf", 0.1361, 0.3377, 0.8953], ["O", 0.92, 0.2516, 0.5619], ["O", 0.7537, 0.7039, 0.8136], ["Al", 0.1887, 0.8544, 0.8653], ["Hf", 0.9522, 0.077, 0.5822], ["O", 0.7659, 0.9331, 0.9514], ["Hf", 0.2922, 0.7435, 0.7066], ["Al", 0.3509, 0.5463, 0.8676], ["O", 0.0139, 0.2891, 0.9397], ["Al", 0.2419, 0.657, 0.7966], ["O", 0.8806, 0.8105, 0.7008], ["O", 0.1975, 0.509, 0.8832], ["O", 0.2638, 0.5765, 0.5547], ["O", 0.1485, 0.0097, 0.7691], ["Hf", 0.5468, 0.2279, 0.71], ["O", 0.4131, 0.798, 0.5671], ["Hf", 0.627, 0.5987, 0.5465], ["Hf", 0.4424, 0.9841, 0.6641], ["O", 0.3382, 0.9313, 0.7167], ["Hf", 0.8342, 0.8369, 0.903], ["O", 0.2651, 0.9872, 0.5449], ["O", 0.4831, 0.5587, 0.5863], ["O", 0.0903, 0.16, 0.605], ["O", 0.1872, 0.6235, 0.7452], ["Hf", 0.3762, 0.427, 0.5456], ["O", 0.9529, 0.5293, 0.7049], ["O", 0.2786, 0.0195, 0.9381], ["O", 0.2589, 0.396, 0.9549], ["O", 0.2164, 0.7797, 0.9147], ["O", 0.8195, 0.8689, 0.4793], ["O", 0.6496, 0.1132, 0.9767], ["O", 0.7393, 0.9668, 0.7735], ["O", 0.6279, 0.1697, 0.7657], ["O", 0.1678, 0.7112, 0.8409], ["Hf", 0.8086, 0.1327, 0.7733], ["Al", 0.1581, 0.6344, 0.5193], ["Hf", 0.3993, 0.8175, 0.9179], ["O", 0.7894, 0.2667, 0.8171], ["O", 0.8532, 0.2799, 0.7351], ["O", 0.9747, 0.7832, 0.9432], ["O", 0.3134, 0.7812, 0.776], ["O", 0.4336, 0.792, 0.6626], ["O", 0.9513, 0.8477, 0.7774], ["O", 0.3365, 0.9077, 0.8592], ["O", 0.9289, 0.5489, 0.9138], ["O", 0.4636, 0.2735, 0.5364], ["Al", 0.9447, 0.6212, 0.5731], ["O", 0.039, 0.7088, 0.5438], ["Al", 0.3833, 0.3421, 0.9278], ["O", 0.1179, 0.6117, 0.9711], ["O", 0.6128, 0.8228, 0.7319], ["Al", 0.1095, 0.0914, 0.8195], ["O", 0.0061, 0.9946, 0.5209], ["O", 0.0187, 0.9179, 0.6017], ["Hf", 0.1187, 0.477, 0.7168], ["O", 0.5084, 0.5073, 0.5078], ["O", 0.912, 0.302, 0.6487], ["O", 0.7199, 0.4712, 0.8714], ["O", 0.6352, 0.0601, 0.4791], ["Al", 0.8598, 0.188, 0.6818], ["O", 0.3478, 0.5403, 0.8092], ["O", 0.3153, 0.4355, 0.7119], ["O", 0.6524, 0.7707, 0.549], ["O", 0.5512, 0.0465, 0.7071], ["O", 0.9558, 0.6861, 0.6252], ["Hf", 0.6576, 0.0712, 0.9102], ["O", 0.7301, 0.2522, 0.9006]]}, "structure_after_r2scan": {"lattice_angstrom": [[11.336, 0.0, 0.0], [0.0, 11.336, 0.0], [0.0, 0.0, 31.33]], "sites_fractional": [["Ga", 0.956, 0.9706, 0.4648], ["Ga", 0.2667, 0.2902, 0.4486], ["Ga", 0.0, 0.4943, 0.4459], ["Ga", 0.2933, 0.803, 0.4518], ["Ga", 0.5145, 0.0032, 0.4459], ["Ga", 0.7771, 0.2871, 0.4515], ["Ga", 0.5407, 0.5436, 0.4516], ["Ga", 0.7538, 0.7466, 0.4464], ["As", 0.1218, 0.3706, 0.4016], ["As", 0.3792, 0.1377, 0.41], ["As", 0.1215, 0.8877, 0.4128], ["As", 0.3789, 0.6355, 0.4109], ["As", 0.6301, 0.3869, 0.4076], ["As", 0.8748, 0.1244, 0.4136], ["As", 0.6264, 0.8709, 0.4015], ["As", 0.8839, 0.6297, 0.4038], ["Ga", 0.9964, 0.2401, 0.3616], ["Ga", 0.2475, 0.0072, 0.3642], ["Ga", 0.01, 0.7583, 0.3622], ["Ga", 0.2536, 0.5051, 0.3627], ["Ga", 0.5051, 0.2569, 0.3622], ["Ga", 0.7532, 0.0041, 0.3624], ["Ga", 0.4977, 0.7474, 0.3601], ["Ga", 0.7539, 0.5052, 0.3607], ["As", 0.125, 0.125, 0.3166], ["As", 0.375, 0.375, 0.3166], ["As", 0.125, 0.625, 0.3166], ["As", 0.375, 0.875, 0.3166], ["As", 0.625, 0.125, 0.3166], ["As", 0.875, 0.375, 0.3166], ["As", 0.625, 0.625, 0.3166], ["As", 0.875, 0.875, 0.3166], ["Ga", 0.0, 0.0, 0.2714], ["Ga", 0.25, 0.25, 0.2714], ["Ga", 0.0, 0.5, 0.2714], ["Ga", 0.25, 0.75, 0.2714], ["Ga", 0.5, 0.0, 0.2714], ["Ga", 0.75, 0.25, 0.2714], ["Ga", 0.5, 0.5, 0.2714], ["Ga", 0.75, 0.75, 0.2714], ["As", 0.125, 0.375, 0.2261], ["As", 0.375, 0.125, 0.2261], ["As", 0.125, 0.875, 0.2261], ["As", 0.375, 0.625, 0.2261], ["As", 0.625, 0.375, 0.2261], ["As", 0.875, 0.125, 0.2261], ["As", 0.625, 0.875, 0.2261], ["As", 0.875, 0.625, 0.2261], ["Ga", 0.0, 0.25, 0.1809], ["Ga", 0.25, 0.0, 0.1809], ["Ga", 0.0, 0.75, 0.1809], ["Ga", 0.25, 0.5, 0.1809], ["Ga", 0.5, 0.25, 0.1809], ["Ga", 0.75, 0.0, 0.1809], ["Ga", 0.5, 0.75, 0.1809], ["Ga", 0.75, 0.5, 0.1809], ["As", 0.125, 0.125, 0.1357], ["As", 0.375, 0.375, 0.1357], ["As", 0.125, 0.625, 0.1357], ["As", 0.375, 0.875, 0.1357], ["As", 0.625, 0.125, 0.1357], ["As", 0.875, 0.375, 0.1357], ["As", 0.625, 0.625, 0.1357], ["As", 0.875, 0.875, 0.1357], ["Ga", 0.0045, 0.9969, 0.0886], ["Ga", 0.2518, 0.2479, 0.089], ["Ga", 0.9962, 0.5023, 0.0905], ["Ga", 0.2506, 0.7483, 0.0887], ["Ga", 0.4949, 0.0017, 0.0922], ["Ga", 0.7565, 0.2439, 0.0902], ["Ga", 0.4971, 0.4968, 0.0908], ["Ga", 0.7519, 0.7483, 0.091], ["As", 0.1207, 0.3753, 0.0464], ["As", 0.375, 0.1177, 0.0426], ["As", 0.13, 0.8746, 0.0412], ["As", 0.3673, 0.6097, 0.0438], ["As", 0.6183, 0.3621, 0.0482], ["As", 0.8822, 0.1207, 0.0422], ["As", 0.6175, 0.871, 0.051], ["As", 0.8745, 0.6281, 0.0433], ["Ga", 0.984, 0.2768, 0.9987], ["Ga", 0.2754, 0.9771, 0.9933], ["Ga", 0.0229, 0.7301, 0.9978], ["Ga", 0.2225, 0.5025, 0.9959], ["Ga", 0.535, 0.208, 0.0016], ["Ga", 0.7423, 0.989, 0.0062], ["Ga", 0.4849, 0.7557, 0.0077], ["Ga", 0.7499, 0.4824, 0.0079], ["O", 0.4215, 0.284, 0.7512], ["O", 0.0871, 0.3935, 0.7649], ["O", 0.8891, 0.4002, 0.4745], ["O", 0.4385, 0.6721, 0.8789], ["O", 0.2913, 0.3691, 0.5978], ["O", 0.451, 0.4593, 0.8995], ["O", 0.7504, 0.9896, 0.896], ["O", 0.8545, 0.3714, 0.9855], ["O", 0.1367, 0.0007, 0.857], ["O", 0.4598, 0.6373, 0.7218], ["O", 0.9636, 0.3811, 0.8688], ["Hf", 0.6708, 0.3683, 0.6329], ["Hf", 0.5962, 0.1813, 0.5353], ["O", 0.1985, 0.7931, 0.6008], ["O", 0.7697, 0.0267, 0.5632], ["Hf", 0.1352, 0.8843, 0.5484], ["O", 0.85, 0.0895, 0.6355], ["Hf", 0.8348, 0.6109, 0.8473], ["O", 0.3034, 0.1191, 0.816], ["Hf", 0.3491, 0.6813, 0.6019], ["O", 0.4868, 0.9729, 0.9147], ["O", 0.1231, 0.2574, 0.8389], ["O", 0.7221, 0.2826, 0.5069], ["Hf", 0.9724, 0.3312, 0.808], ["O", 0.8168, 0.5906, 0.5438], ["Hf", 0.8473, 0.3952, 0.9205], ["O", 0.5058, 0.1436, 0.8655], ["Al", 0.7062, 0.0726, 0.6156], ["Hf", 0.0482, 0.3302, 0.6112], ["O", 0.2944, 0.2511, 0.8939], ["O", 0.4837, 0.0087, 0.7873], ["O", 0.3872, 0.1673, 0.6653], ["Hf", 0.5928, 0.5888, 0.9114], ["Al", 0.4021, 0.9254, 0.5348], ["O", 0.4919, 0.2414, 0.9472], ["O", 0.7555, 0.4833, 0.6685], ["O", 0.7227, 0.7038, 0.8968], ["O", 0.8695, 0.4948, 0.7961], ["O", 0.6689, 0.7032, 0.6546], ["O", 0.1223, 0.8347, 0.6865], ["Hf", 0.4436, 0.4782, 0.7519], ["Al", 0.5591, 0.7332, 0.6919], ["O", 0.5247, 0.7064, 0.9528], ["O", 0.5443, 0.3478, 0.8236], ["O", 0.9733, 0.1464, 0.7996], ["O", 0.1118, 0.5574, 0.477], ["O", 0.6107, 0.42, 0.7379], ["O", 0.5868, 0.9891, 0.6297], ["O", 0.3693, 0.8468, 0.9815], ["O", 0.6935, 0.4365, 0.5743], ["O", 0.6568, 0.6428, 0.4754], ["Hf", 0.3173, 0.9581, 0.7775], ["O", 0.1457, 0.3632, 0.6652], ["Hf", 0.3253, 0.3336, 0.6569], ["Hf", 0.076, 0.6606, 0.9055], ["O", 0.6548, 0.2093, 0.5949], ["O", 0.2181, 0.7771, 0.5023], ["O", 0.7566, 0.639, 0.7325], ["Al", 0.6808, 0.3386, 0.8488], ["O", 0.2587, 0.6351, 0.658], ["O", 0.9908, 0.4733, 0.5739], ["Al", 0.0713, 0.8027, 0.6334], ["O", 0.4137, 0.8995, 0.4767], ["Hf", 0.012, 0.9326, 0.7275], ["Hf", 0.4759, 0.1944, 0.8043], ["Hf", 0.7907, 0.4629, 0.7353], ["O", 0.5306, 0.0099, 0.5433], ["O", 0.908, 0.0781, 0.7172], ["Hf", 0.7851, 0.8015, 0.76], ["Hf", 0.8443, 0.4, 0.5385], ["Al", 0.5981, 0.9811, 0.752], ["O", 0.946, 0.7421, 0.8683], ["O", 0.5105, 0.3632, 0.6594], ["O", 0.2881, 0.3779, 0.4935], ["O", 0.7034, 0.2291, 0.676], ["O", 0.6926, 0.4994, 0.9529], ["Hf", 0.829, 0.6625, 0.6721], ["Hf", 0.3403, 0.072, 0.8844], ["Hf", 0.6888, 0.9259, 0.5228], ["Hf", 0.1369, 0.3423, 0.8952], ["O", 0.9217, 0.2564, 0.5615], ["O", 0.7472, 0.7174, 0.8128], ["Al", 0.1889, 0.8567, 0.8618], ["Hf", 0.9541, 0.0816, 0.5814], ["O", 0.7899, 0.871, 0.9722], ["Hf", 0.2912, 0.7478, 0.7046], ["Al", 0.3525, 0.5447, 0.8662], ["O", 0.0153, 0.2923, 0.9401], ["Al", 0.2398, 0.6609, 0.7947], ["O", 0.8788, 0.8191, 0.6995], ["O", 0.1998, 0.512, 0.8829], ["O", 0.265, 0.5823, 0.5537], ["O", 0.1459, 0.0124, 0.7664], ["Hf", 0.548, 0.2346, 0.7088], ["O", 0.4149, 0.8011, 0.5656], ["Hf", 0.6281, 0.6035, 0.5458], ["Hf", 0.4419, 0.992, 0.662], ["O", 0.3372, 0.9367, 0.7141], ["Hf", 0.8295, 0.838, 0.9132], ["O", 0.2669, 0.9909, 0.5441], ["O", 0.4844, 0.5625, 0.5859], ["O", 0.0916, 0.1638, 0.6051], ["O", 0.1873, 0.6282, 0.7433], ["Hf", 0.3758, 0.4317, 0.5448], ["O", 0.9527, 0.5375, 0.7045], ["O", 0.263, 0.029, 0.9387], ["O", 0.2659, 0.3949, 0.9554], ["O", 0.2178, 0.7836, 0.9119], ["O", 0.8218, 0.8724, 0.4791], ["O", 0.647, 0.1006, 0.9781], ["O", 0.7398, 0.9771, 0.7749], ["O", 0.627, 0.1726, 0.7652], ["O", 0.1604, 0.7158, 0.838], ["Hf", 0.813, 0.1422, 0.7724], ["Al", 0.159, 0.6387, 0.5183], ["Hf", 0.3986, 0.8171, 0.9162], ["O", 0.7905, 0.2749, 0.8161], ["O", 0.8556, 0.2894, 0.7346], ["O", 0.9884, 0.784, 0.9441], ["O", 0.3102, 0.7853, 0.7738], ["O", 0.4337, 0.7974, 0.661], ["O", 0.9496, 0.8561, 0.7762], ["O", 0.339, 0.902, 0.8555], ["O", 0.9287, 0.5526, 0.9128], ["O", 0.464, 0.2782, 0.5388], ["Al", 0.9469, 0.6253, 0.5722], ["O", 0.0405, 0.7137, 0.5429], ["Al", 0.3878, 0.338, 0.927], ["O", 0.1205, 0.6117, 0.9712], ["O", 0.6127, 0.8358, 0.731], ["Al", 0.1251, 0.1076, 0.8157], ["O", 0.0078, 0.0002, 0.5202], ["O", 0.0203, 0.9226, 0.601], ["Hf", 0.1182, 0.4828, 0.7147], ["O", 0.5087, 0.5104, 0.5076], ["O", 0.9141, 0.3107, 0.6476], ["O", 0.718, 0.4815, 0.8701], ["O", 0.6361, 0.0655, 0.4786], ["Al", 0.8621, 0.1969, 0.6808], ["O", 0.3468, 0.5451, 0.8078], ["O", 0.3168, 0.4431, 0.71], ["O", 0.6533, 0.7759, 0.5474], ["O", 0.5466, 0.0545, 0.7063], ["O", 0.9577, 0.6904, 0.6243], ["Hf", 0.6255, 0.1015, 0.9124], ["O", 0.7184, 0.2643, 0.8986]]}, "definitions": "The barrier for holes is the channel's valence edge less the insulator's, and that for electrons is the insulator's conduction edge less the channel's. By our own rule, the glass's valence edge passes over one filled level for every 20 anions, which in oxides usually puts it 0.2 to 0.7 eV under the highest, and with nitrogen can put it further. Its conduction edge passes over up to as many empty levels that are spread over fewer than ten atoms.", "run_times": ["r²SCAN and HSE06 on the channel's crystal in our DFT code (8 atoms): 46 s on 16 vCPUs (Intel Xeon).", "melt, quench and vibrations of the glass with PET-MAD, 6 runs (114 atoms): 2,317 to 2,909 s each on 4 vCPUs (AMD EPYC).", "r²SCAN relaxation of the glass in our DFT code, 6 runs (114 atoms): 196 to 564 s each on 16 vCPUs (AMD EPYC, Intel Xeon).", "levels of the glass in our DFT code, once with HSE06 and twice with dielectric-dependent PBE0, 6 runs (114 atoms): 466 to 752 s each on 16 vCPUs (AMD EPYC).", "melt and quench of the insulator on the channel with PET-MAD, 10 runs (234 atoms): 671 to 1,952 s each on 16 vCPUs (AMD EPYC, Intel Xeon).", "r²SCAN relaxation of the stack in our DFT code, 10 runs (234 atoms): 262 to 529 s each on 16 vCPUs (AMD EPYC, Intel Xeon)."]}